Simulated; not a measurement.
{"formula": "Ba3Bi2MnO9", "space_group": "P-3m1", "property": "orbital make-up of the electronic states", "method": {"name": "r²SCAN+U (U = 1.7 eV on Mn), with Löwdin's projections of the states", "program": "our DFT code", "known_error": "In our tests on eleven compounds of Cr to Ni, VASP's U, which acts on other orbitals than our DFT code's, gave the d states 1 to 9 points more of the valence edge, in one made the lowest empty state another band's, and moved the d states' centre up by up to 0.4 eV and the anion's p down by up to 0.6 in the five where those were compared, while another choice of orbitals often changes a share by 10 to 60% of itself."}, "notes": ["Our DFT code projects the states on free atoms' orbitals, made orthogonal by Löwdin's method, and our own script averages over energy, so counts and shares are approximate.", "A shell's centre is the mean energy of the middle 80% of its filled states, over all its element's atoms, and its marks are the means around their 10% and 90% points. Its count includes its share of the bonds, so a formally empty shell has one too.", "What a shell has below the lowest energy that is counted, as in the 2s bands of N, O and F, is left out, so its count can be short.", "Energies are from the Fermi level, and states are counted down to −12 eV, or −17 for Ba 5p and Bi 6s. A shell may have gaps between its marks, so its centre is a mean and needn't be a level. Weight in a distant band can pull a mark far out, and the centre too.", "The U lowers the filled states of the shell that it acts on and raises the empty ones, so these figures depend on its size.", "Densities of states are of both spins, and are converged to about 5%, except beside narrow peaks and in dips. Those at the Fermi level are averaged over about 0.1 eV, so beside a steep edge they take in its tail.", "The rest of the states lies in shells that aren't named, such as most elements' outer s, or in no orbital, as between the atoms. Most metals' empty p shells aren't projected on, so their neighbours' counts and shares take in part of that weight.", "The empty d shell of Ba is projected on for the shares, and not for the counts.", "The d shell of Ba is wide enough to take in part of the neighbours' states, so its weight at the Fermi level can be too high.", "These states are calculated without spin–orbit coupling, which would split Ba 5p and Bi 6p.", "The remaining notes are on the crystal's structure and ground state.", "A non-collinear magnetic order, of which none was calculated, may be lower.", "r²SCAN+U can choose the wrong magnetic order, or give one to a crystal that really has none."], "caution": "The crystal's structure or ground state is in some doubt; see the notes after the results.", "values": {"filled_shells": {"Ba 5p": {"electrons_per_atom": 5.9, "centre_eV": -11.69, "lower_mark_eV": -11.9, "upper_mark_eV": -11.1}, "Bi 6s": {"electrons_per_atom": 1.2, "centre_eV": -9.04, "lower_mark_eV": -11.1, "upper_mark_eV": -1.2}, "Bi 6p": {"electrons_per_atom": 1.2, "centre_eV": -5.09, "lower_mark_eV": -7.3, "upper_mark_eV": -2.6}, "Mn 3d": {"electrons_per_atom": 4.9, "centre_eV": -3.89, "lower_mark_eV": -5.4, "upper_mark_eV": -1.2}, "O 2p": {"electrons_per_atom": 5.1, "centre_eV": -2.85, "lower_mark_eV": -5.8, "upper_mark_eV": -1.5}}, "states_at_the_fermi_level_per_eV_per_atom": 0.072, "mean_states_per_eV_per_atom_in_ranges_from_the_fermi_level": {"−1.5 to 0 eV": 0.24, "−0.3 to 0 eV": 0.11, "0 to 0.3 eV": 0.056, "0 to 1.5 eV": 0.089}, "shares_at_the_fermi_level_percent": {"O 2p": 49, "Mn 3d": 25, "Bi 6s": 14, "Bi 6p": 4, "the rest": 7}, "states_at_the_fermi_level_per_eV_per_atom_of_its_element": {"Ba 5d": 0.001, "Bi 6s": 0.078, "Bi 6p": 0.02, "Mn 3d": 0.27, "O 2p": 0.06}}, "structure": {"cell": {"a": 5.937, "c": 7.298}, "sites": [["Ba", "1a", 0, 0, 0], ["Ba", "2d", "1/3", "2/3", 0.3386], ["Bi", "2d", "1/3", "2/3", 0.8199], ["Mn", "1b", 0, 0, 0.5], ["O", "3e", 0.5, 0, 0], ["O", "6i", 0.1585, 0.8415, 0.6577]], "relaxed_in": "r²SCAN+U (U = 1.7 eV on Mn)", "starting_structure": "a calculated one from the Open Quantum Materials Database"}, "ground_state": {"method": "r²SCAN+U", "program": "our DFT code", "energy_above_hull_meV_per_atom": 41, "magnetic_order": "antiferromagnetic"}, "notes_on_the_results": {"notes": ["Within 1.5 eV of the Fermi level the density of states, per eV and atom and averaged over about 0.1 eV, is highest (1.25) at the lower end of that range. Within 1.5 eV of the Fermi level it is lowest (0.039) at −1.05 eV.", "The remaining notes are on the crystal's structure and ground state.", "The crystal's relaxation began in space group P-3c1 with 30 atoms in the primitive cell, and ended within 0.03 Å of the higher symmetry of space group P-3m1.", "In its magnetic order, a distortion strains the crystal by up to 0.3% and shifts atoms by up to 0.03 Å, which is averaged out in the structure that is given.", "The electrons with a U may settle in several states, and this is the lowest that a search found in this cell.", "The crystal comes out as a metal with its U, which suits insulators: a U favours moments, and an order of charges or orbitals that would open a gap can be missed."]}, "run_times": {"this_property": ["Our DFT code, r²SCAN+U single point with density of states, 2 runs (60 atoms, 72 k-points, 385-point k-mesh for the density of states, spin-polarised): 18 to 30 min each on 16 vCPUs (Intel Xeon).", "Of these, the runs added for the analysis of the shells (methods run: r²SCAN+U) used 4.7 vCPU-hours.", "Of these, the runs added for the analysis of the Fermi level (methods run: r²SCAN+U) used 8.0 vCPU-hours.", "A calculation may also rest on runs that weren't added for it."]}}